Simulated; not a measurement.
{"formula": "InGaN2", "space_group": "Pmc2_1", "property": "vacancy", "of": {"defect": "N vacancy", "site": ["N", "2b", 0.5, 0.3573, 0.1423], "charge": 0}, "method": {"name": "r²SCAN supercell, relaxed in a fixed cell", "program": "dft", "known_error": "In 25 pure metals the vacancy's energy was 0.3 eV from the measured one on average and up to 1.1 eV off, and five vacancies other than O's in compounds with a gap were 0.2 to 1.1 eV too low; no alloy or metallic compound was checked, and of magnetic compounds only two oxides, whose O vacancies were 0.3 and 0.9 eV too high."}, "notes": ["It is in a supercell of 64 atoms that repeats every 10.4 Å.", "In the compound the chemical potential of N is at most its element's, and wherever it is lower, the vacancy costs less by as much.", "This functional tends to spread electrons that may really be localised, with a distortion and a deep level, and no starting structure was made to localise one.", "Only the neutral defect was calculated, though in a crystal with a gap a charged one may cost less.", "An element's sites are numbered in the order in which the structure lists them."], "caution": "Some of these results are doubtful; see the notes after them.", "structure": {"cell": {"a": 3.344, "b": 5.855, "c": 5.452}, "sites": [["In", "2a", 0, 0.1736, 0], ["Ga", "2b", 0.5, 0.3394, 0.499], ["N", "2a", 0, 0.1838, 0.6014], ["N", "2b", 0.5, 0.3573, 0.1423]], "relaxed_in": "r²SCAN", "starting_structure": "an ordered model of a disordered alloy, made by putting other elements into a structure from the Materials Project or the Crystallography Open Database and relaxing it with the learned potential PET-OMat"}, "values": {"formation_energy_with_its_atom_put_in_its_element_eV": 1.51, "the_same_with_no_atom_moved_eV": 1.85, "element_as": "N₂ molecules", "change_of_net_moment_muB": null}, "ground_state": {"method": "r²SCAN", "program": "dft", "energy_above_hull_meV_per_atom": 33, "magnetic_order": "none"}, "notes_on_the_results": {"notes": ["Of the sites that DFT relaxed, the cheapest is N2.", "Relaxing moves the nearest atoms: 2 Ga by 0.17 Å outwards on average; 2 In by 0.19 Å inwards on average.", "It has no moment in this cell, where both spins share an odd number of electrons equally, though a lone vacancy would have at least one unpaired. The crystal's gap in r²SCAN is 0.85 eV, and the vacancy leaves 1.0 electrons in the conduction band or near it. Electrons or holes crowd the band of so small a cell, and an estimate of that, 0.99 eV, has been taken off the energy. Even so, the vacancy's energy can lie 0.5 eV from a lone one's.", "A learned potential (PET-OMat) gave DFT its first guesses, and found no other low minimum by pushing the atoms around this vacancy. Also relaxed: N1, 0.17 eV higher (its largest move is Ga's 0.22 Å and its highest filled level lies about 1.9 eV above the valence band).", "The remaining notes are on the crystal's structure and ground state.", "At its size, the gap in r²SCAN is typically 20 to 40% too narrow, by our tests, and can be under half the real one."]}, "run_times": {"this_property": ["The learned potential PET-OMat, relaxations of a supercell with a vacancy (63 atoms, 2 defect positions): 26 s on 16 vCPUs (Intel Xeon).", "r²SCAN relaxation in a fixed cell, 3 runs (16 k-points): from 29 s (64 atoms, 5 steps) to 30 s (63 atoms, 4 steps) on 16 vCPUs (AMD EPYC), summing to 89 s.", "r²SCAN single point, 7 runs (63 atoms): from 20 s (16 k-points) to 69 s (72 k-points) on 16 vCPUs (AMD EPYC), summing to 5.4 min.", "r²SCAN single point, 2 runs (8 atoms): 8 s (128 k-points) and 16 s (576 k-points) on 4 vCPUs (AMD EPYC).", "Together these used 2.0 vCPU-hours.", "Its runs, timed or not, include those on the perfect crystal, but not any shared ones behind its element's energy."]}}